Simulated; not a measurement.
{"formula": "Fr2YbI4", "space_group": "I4/mmm", "property": "Bader charges", "method": {"name": "r²SCAN+rVV10, with Bader's analysis of the density", "program": "our DFT code", "known_error": "In our tests on over 100 crystals, our DFT code's and VASP's mean charges of an element differed by 0.01 e in the median, and by about 0.3 e at most, in perchlorates, where our DFT code's match a calculation with all the electrons."}, "notes": ["A Bader charge is not an oxidation state: in a salt it's usually smaller, and in an alloy it also counts how the atoms share the space.", "Our own script averages the atoms' charges, and gives any maximum of the density on a bond between two like atoms of a non-metal or metalloid to those atoms.", "The values leave out spin–orbit coupling.", "The remaining notes are on the crystal's structure and ground state.", "Nearly all the compounds of Fr from which the hull is built are copies of like elements' compounds, so a missing competing phase is likelier than usual.", "r²SCAN binds trivalent Yb too weakly, by about 0.6 eV for each Yb atom beyond its usual error, and divalent YbCl₂ by 0.4, in our tests against measurement.", "r²SCAN puts ytterbium's filled 4f states too high, so the real gap may be much wider than r²SCAN's.", "The ground state's two gaps alone don't show whether spin–orbit coupling has inverted the bands.", "With spin–orbit coupling a gap in r²SCAN+rVV10 is usually too narrow, unless the bands are inverted, so it needn't be nearer the real one than the gap without."], "values": {"mean_charges_e": {"Fr": 0.84, "Yb": 1.47, "I": -0.79}, "mean_basin_volumes_Å3": {"Fr": 47.5, "Yb": 17.4, "I": 55.1}}, "structure": {"cell": {"a": 6.05, "c": 19.329}, "sites": [["Fr", "4e", 0, 0, 0.3598], ["Yb", "2a", 0, 0, 0], ["I", "4c", 0, 0.5, 0], ["I", "4e", 0, 0, 0.1608]], "relaxed_in": "r²SCAN+rVV10", "starting_structure": "a guess, made by putting other elements into another crystal's structure, with its cell estimated from like compounds, by learned potentials and a fit to DFT's volumes"}, "ground_state": {"method": "r²SCAN+rVV10", "program": "our DFT code", "energy_above_hull_meV_per_atom": 12, "magnetic_order": "none"}, "notes_on_the_results": {"notes": ["The basins leave out 6% of the cell, where the density is under 0.001 electrons per bohr³."]}, "run_times": {"this_property": ["Our DFT code, r²SCAN+rVV10 single point with Bader charges (7 atoms, 147 k-points): 39 s on 4 vCPUs (Intel Xeon)."]}}